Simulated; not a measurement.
{"formula": "Bi2HgO4", "space_group": "C2/m", "property": "Bader charges", "method": {"name": "r²SCAN+rVV10, with Bader's analysis of the density", "program": "our DFT code", "known_error": "In our tests on over 100 crystals, our DFT code's and VASP's mean charges of an element differed by 0.01 e in the median, and by about 0.3 e at most, in perchlorates, where our DFT code's match a calculation with all the electrons."}, "notes": ["Sites are numbered by element in the order of the structure's list, and are given only where an element's atoms differ by 0.05 e or more.", "A Bader charge is not an oxidation state: in a salt it's usually smaller, and in an alloy it also counts how the atoms share the space.", "Our own script averages the atoms' charges, and gives any maximum of the density on a bond between two like atoms of a non-metal or metalloid to those atoms.", "The values leave out spin–orbit coupling.", "The remaining notes are on the crystal's structure and ground state.", "Without spin–orbit coupling, a wide gap in r²SCAN+rVV10 of an oxide of Bi is typically within about 10% of the measured edge of absorption.", "With spin–orbit coupling a gap in r²SCAN+rVV10 is usually too narrow, so it needn't be nearer the real one than the gap without."], "structure": {"cell": {"a": 12.723, "b": 3.491, "c": 11.885, "beta": 119.63}, "sites": [["Bi", "4i", 0.2104, 0, 0.3553], ["Bi", "4i", 0.3458, 0, 0.1453], ["Hg", "2a", 0, 0, 0], ["Hg", "2c", 0, 0, 0.5], ["O", "4i", 0.0252, 0, 0.8443], ["O", "4i", 0.1665, 0, 0.654], ["O", "4i", 0.2979, 0, 0.9454], ["O", "4i", 0.3474, 0, 0.5593]], "relaxed_in": "r²SCAN+rVV10", "starting_structure": "a calculated one, made by putting other elements into a structure from the Materials Project or the Crystallography Open Database and relaxing it with the learned potential PET-OMat"}, "values": {"mean_charges_e": {"Bi": 1.89, "Hg": 0.94, "O": -1.18}, "charges_of_unlike_sites_e": {"O1": -1.13, "O2": -1.13, "O3": -1.22, "O4": -1.22}, "mean_basin_volumes_Å3": {"Bi": 19.1, "Hg": 21.8, "O": 13.7}}, "ground_state": {"method": "r²SCAN+rVV10", "program": "our DFT code", "energy_above_hull_meV_per_atom": 12, "magnetic_order": "none"}, "run_times": {"this_property": ["Our DFT code, r²SCAN+rVV10 single point with Bader charges (14 atoms, 225 k-points): 23 s on 16 vCPUs (Intel Xeon)."]}}